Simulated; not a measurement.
{"formula": "Na3CrTi2S6", "space_group": "C2/m", "property": "electric field gradients and quadrupole couplings", "method": {"name": "r²SCAN", "program": "dft", "known_error": "In our tests on 74 crystals, none a known magnet or with a U, 83 quadrupole couplings lay typically 10% from the measured ones, but small ones can be far off, and in four salts with nearly degenerate d orbitals Fe's Mössbauer splittings were mostly 1.6 to 3 times too large."}, "notes": ["The gradients are for atoms at rest. Vzz is the tensor's principal value of largest size. A coupling is the size of eQVzz/h, for the isotope's tabulated quadrupole moment Q (Stone, IAEA, INDC(NDS)-0833, 2021). A site's number counts its element's sites in the structure's order.", "The gradients are those of the magnetic state, whose order, uneven filling of the orbitals or slight distortion can give a site a gradient or an asymmetry that the structure's symmetry forbids. Where it makes a site's atoms differ, the largest is given. An NQR line leaves out the hyperfine field of that order, which would split it.", "The remaining notes are on the crystal's structure and ground state.", "Without a U, r²SCAN can turn an insulating sulfide or selenide with moments into a metal, as r²SCAN did GaV₄S₈ in our tests, though most such metals had no gap in HSE06 either.", "r²SCAN can give a metal moments that are too large, or that the real one lacks, and can choose the wrong order."], "caution": "Some of these results are doubtful; see the notes after them.", "structure": {"cell": {"a": 6.178, "b": 10.704, "c": 6.888, "beta": 107.28}, "sites": [["Na", "2a", 0, 0, 0], ["Na", "4g", 0, 0.3296, 0], ["Cr", "2d", 0, 0.5, 0.5], ["Ti", "4h", 0, 0.1595, 0.5], ["S", "4i", 0.2478, 0, 0.7135], ["S", "8j", 0.2319, 0.337, 0.7072]], "relaxed_in": "r²SCAN", "starting_structure": "a calculated one from the Alexandria database"}, "values": {"sites": {"Na1": {"Vzz_1e21_V_per_m2": -0.55, "asymmetry": 0.34, "Vzz_axis": "at 40° to its shortest bond (to S)", "isotope": "23Na", "quadrupole_coupling_size_MHz": 1.4, "highest_NQR_line_MHz": 0.711}, "Na2": {"Vzz_1e21_V_per_m2": -0.51, "asymmetry": 0.03, "Vzz_axis": "at 38° to its shortest bond (to S)", "isotope": "23Na", "quadrupole_coupling_size_MHz": 1.29, "highest_NQR_line_MHz": 0.647}, "Cr": {"Vzz_1e21_V_per_m2": -1.07, "asymmetry": 0.88, "isotope": "53Cr", "quadrupole_coupling_size_MHz": 3.87, "highest_NQR_line_MHz": 2.17}, "Ti": {"Vzz_1e21_V_per_m2": 1.07, "asymmetry": 0.23, "isotope": "49Ti", "quadrupole_coupling_size_MHz": 6.4, "highest_NQR_line_MHz": 1.36}, "S1": {"Vzz_1e21_V_per_m2": 2.91, "asymmetry": 0.41, "isotope": "33S", "quadrupole_coupling_size_MHz": 4.88, "highest_NQR_line_MHz": 2.51}, "S2": {"Vzz_1e21_V_per_m2": 2.44, "asymmetry": 0.41, "isotope": "33S", "quadrupole_coupling_size_MHz": 4.1, "highest_NQR_line_MHz": 2.11}}}, "ground_state": {"method": "r²SCAN", "program": "dft", "energy_above_hull_meV_per_atom": 15, "magnetic_order": "ferrimagnetic", "kind_of_order_is_decided_in_this_method": false}, "notes_on_the_results": {"notes": ["At Cr, Ti, S1 and S2, a coarser mesh of k-points may change the gradient by up to a quarter, or by 0.04 × 10²¹ V/m² where it is small.", "Where the asymmetry is near 1, Vzz's sign and axis say little.", "The remaining notes are on the crystal's structure and ground state.", "The magnetic order is undecided, since the lowest states are too close to rank with confidence."]}, "run_times": {"this_property": ["r²SCAN single point with electric field gradients, 2 runs (12 atoms, spin-polarised): 36 s (448 k-points) and 1.8 min (900 k-points) on 16 vCPUs (Intel Xeon)."]}}